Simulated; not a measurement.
{"material": "amorphous Si₆₀B₃₀Al₁₀ oxynitride with 17% N", "family": "silicate glasses and oxynitrides", "design": {"base": "Si", "second": "Al", "second_percent": 10, "third": "B", "third_percent": 30, "fourth": null, "fourth_percent": 0, "nitrogen": 17}, "nominal_atomic_percent": {"Al": 3.76, "B": 11.28, "N": 10.61, "O": 51.79, "Si": 22.56}, "method": "One cell of this glass, which learned potentials quenched from the melt and DFT then relaxed. One cell's values scatter about the glass's. Springs kept the hot anions from pairing. So fast a quench leaves more disorder than a real glass has, and the composition may really crystallise or unmix. VASP then calculated the cells in r²SCAN+rVV10 at one k-point, without spin. A cell counts as relaxed if no force is over 0.15 eV/Å. A learned potential proposes how the ions follow a strain or a field, and directions in which it slides are pinned. That can leave one cell's modulus a fifth too high. The moduli are Voigt's averages, an upper bound. Neighbours are counted within 1.32 times the cation's usual distance to its three nearest anions, and their means are over the cations. The mean bond length averages each kind of bond's median. The formation energy is from the elements' crystals and molecules, whose runs had their own cutoff and k-meshes, with no correction. The electrons' responses are plain r²SCAN's. The spectrum is of independent electrons on a finer mesh, with the empty bands raised by HSE06's shift. Tauc's line is fitted where α is 30,000 to 200,000 per cm, and no gap is given where it ends well below the cells' lowest transitions. The index is at 633 nm, from ε∞ in a finite field, with that spectrum's dispersion.", "check_against_measurements": {"summary": "Against measurements on dense films and bulk glasses of oxides and oxynitrides, this method's mean error, and its root-mean-square error in a change, were: density 1% low and 5% (45 cases); Young's modulus 18% low and 21% (29 cases); index 1% high and 3% (34 cases); dielectric constant κ 3% low and 37% (76 cases); Tauc gap 13% low and 23% (31 cases, and 1 with no value). Over amorphous materials of all sorts, they were 1% high and 2% for 50 bond lengths, and 1% high and 13% for 53 coordination numbers. No formation energy or thermal conductivity was compared.", "properties": {"density": {"bar": "met", "least_change_taken_as_resolved": "12%"}, "Young's modulus": {"bar": "missed, with an error in a change of 21% (23% among films), against a bar of 11% and 64% for predicting no change", "least_change_taken_as_resolved": "26%"}, "refractive index": {"bar": "missed, with an error in a change of 4.1% among films, against a bar of 3.5% and 19% for predicting no change", "least_change_taken_as_resolved": "7%"}, "dielectric constant κ": {"bar": "missed, with an error in a change of 37% (45% among films), against a bar of 15% and 90% for predicting no change", "least_change_taken_as_resolved": "45%"}, "Tauc gap": {"bar": "missed, with an error in a change of 23%, against a bar of 9% and 39% for predicting no change", "least_change_taken_as_resolved": "26%"}, "mean bond length": {"bar": "missed, with an error in a change of 2.7% among films, against a bar of 2% and 22% for predicting no change", "least_change_taken_as_resolved": "4%"}, "mean coordination number": {"bar": "missed, with an error in a change of 13% (15% among films), against a bar of 10% and 69% for predicting no change", "least_change_taken_as_resolved": "17%"}}}, "caution": "Some of these results are doubtful; see the notes after them.", "atoms_in_the_cell": {"Al": 3, "B": 12, "N": 11, "O": 52, "Si": 23}, "density_g_per_cm3": 2.193, "youngs_modulus_gpa": 51.423, "mean_coordination": 3.658, "mean_bond_length_angstrom": 1.591, "formation_energy_ev_per_atom": -2.443, "bulk_modulus_gpa": 30.272, "shear_modulus_gpa": 21.129, "failures": [], "structure_from_the_learned_potential": {"cubic_cell_side_angstrom": 11.164, "positions_angstrom": {"Al": [[9.068, 7.632, 9.794], [0.495, 5.637, 3.031], [9.583, 0.104, 6.438]], "B": [[7.466, 5.824, 8.599], [8.485, 5.015, 10.633], [7.692, 2.071, 7.152], [10.171, 10.65, 3.611], [4.918, 9.262, 7.608], [10.591, 5.948, 0.4], [7.107, 9.306, 6.761], [8.876, 2.726, 0.731], [5.723, 9.08, 2.941], [4.986, 5.976, 10.565], [1.978, 0.087, 1.386], [3.636, 4.558, 5.651]], "N": [[1.946, 8.742, 5.504], [5.177, 2.211, 0.186], [9.364, 6.093, 10.815], [3.963, 3.325, 6.293], [9.69, 10.931, 10.698], [6.461, 2.439, 7.404], [10.64, 8.57, 9.492], [9.893, 0.25, 2.401], [2.108, 9.936, 2.017], [7.833, 1.807, 1.277], [3.171, 0.821, 1.813]], "O": [[3.426, 10.699, 4.354], [8.923, 5.803, 6.174], [6.083, 7.821, 2.554], [0.119, 0.434, 6.322], [2.133, 8.493, 10.325], [2.947, 3.101, 0.154], [0.981, 7.504, 3.202], [6.388, 5.194, 2.758], [11.119, 9.554, 3.53], [10.906, 5.293, 4.522], [2.615, 10.989, 6.913], [10.528, 7.699, 5.416], [7.939, 8.812, 10.452], [4.791, 9.772, 2.207], [4.747, 4.709, 10.125], [2.435, 7.04, 8.153], [0.593, 6.456, 10.95], [6.613, 5.711, 7.528], [0.078, 8.668, 0.902], [8.426, 3.885, 0.27], [4.335, 4.953, 4.411], [8.271, 6.911, 8.429], [6.319, 3.453, 4.871], [0.938, 0.553, 0.677], [7.543, 4.937, 9.615], [2.723, 5.491, 5.979], [2.312, 4.437, 8.242], [1.702, 2.059, 7.621], [7.661, 10.35, 1.443], [4.078, 6.056, 2.08], [10.684, 5.453, 1.646], [6.181, 9.647, 4.084], [5.446, 1.028, 5.284], [4.036, 9.113, 8.635], [7.341, 10.552, 6.149], [9.383, 10.378, 7.95], [6.26, 9.25, 7.843], [10.15, 2.263, 0.638], [6.607, 6.191, 5.103], [6.952, 0.231, 10.39], [7.386, 0.699, 3.685], [9.516, 10.727, 4.74], [0.656, 11.045, 8.842], [4.28, 7.01, 10.093], [8.855, 1.693, 6.813], [4.117, 3.317, 2.504], [7.634, 8.192, 6.226], [3.956, 2.507, 8.878], [0.321, 5.837, 7.053], [4.507, 9.392, 6.311], [5.968, 6.222, 0.346], [1.977, 4.764, 3.044]], "Si": [[10.416, 10.245, 9.18], [3.508, 10.569, 2.775], [4.222, 3.215, 10.274], [10.453, 6.099, 5.812], [6.624, 1.461, 0.173], [5.679, 6.405, 1.91], [10.489, 0.648, 0.776], [0.618, 8.393, 4.728], [1.892, 5.742, 7.386], [5.546, 2.516, 6.013], [0.601, 8.039, 10.597], [6.53, 11.064, 4.819], [3.521, 4.777, 2.895], [7.515, 6.574, 6.43], [6.097, 4.925, 4.321], [0.855, 8.873, 2.251], [2.953, 3.035, 7.72], [3.213, 7.9, 9.278], [8.188, 0.469, 2.324], [3.042, 9.921, 5.776], [3.792, 2.289, 1.301], [8.098, 10.274, 10.994], [1.238, 0.513, 7.429]]}}, "structure_relaxed_by_dft": {"cubic_cell_side_angstrom": 11.175, "positions_angstrom": {"Al": [[9.072, 7.648, 9.804], [0.49, 5.638, 3.037], [9.584, 0.094, 6.427]], "B": [[7.458, 5.84, 8.619], [8.48, 5.03, 10.66], [7.708, 2.063, 7.134], [10.179, 10.653, 3.608], [4.926, 9.274, 7.623], [10.585, 5.96, 0.408], [7.123, 9.331, 6.778], [8.893, 2.731, 0.741], [5.739, 9.09, 2.953], [4.987, 5.979, 10.588], [1.987, 0.074, 1.385], [3.645, 4.565, 5.658]], "N": [[1.971, 8.721, 5.478], [5.175, 2.218, 0.194], [9.355, 6.115, 10.841], [3.972, 3.332, 6.301], [9.698, 10.939, 10.704], [6.48, 2.423, 7.402], [10.648, 8.582, 9.496], [9.905, 0.238, 2.398], [2.125, 9.934, 2.02], [7.849, 1.806, 1.274], [3.175, 0.819, 1.823]], "O": [[3.433, 10.708, 4.361], [8.934, 5.819, 6.195], [6.1, 7.83, 2.559], [0.116, 0.416, 6.318], [2.131, 8.5, 10.342], [2.932, 3.097, 0.159], [0.965, 7.501, 3.196], [6.404, 5.199, 2.768], [11.148, 9.563, 3.53], [10.909, 5.302, 4.529], [2.61, 10.973, 6.916], [10.539, 7.713, 5.413], [7.942, 8.831, 10.446], [4.814, 9.793, 2.217], [4.729, 4.714, 10.154], [2.449, 7.041, 8.174], [0.577, 6.473, 10.962], [6.6, 5.74, 7.545], [0.076, 8.694, 0.899], [8.444, 3.884, 0.256], [4.35, 4.963, 4.42], [8.278, 6.919, 8.439], [6.331, 3.462, 4.887], [0.94, 0.531, 0.677], [7.533, 4.953, 9.634], [2.739, 5.504, 5.989], [2.307, 4.435, 8.236], [1.715, 2.045, 7.612], [7.663, 10.367, 1.436], [4.095, 6.069, 2.091], [10.694, 5.456, 1.65], [6.19, 9.653, 4.103], [5.449, 1.031, 5.288], [4.041, 9.115, 8.648], [7.357, 10.575, 6.156], [9.388, 10.393, 7.95], [6.27, 9.278, 7.857], [10.169, 2.26, 0.653], [6.619, 6.199, 5.12], [6.961, 0.242, 10.397], [7.389, 0.69, 3.685], [9.523, 10.717, 4.738], [0.651, 11.053, 8.841], [4.284, 7.02, 10.12], [8.873, 1.693, 6.777], [4.108, 3.328, 2.511], [7.643, 8.211, 6.242], [3.955, 2.509, 8.891], [0.329, 5.861, 7.057], [4.515, 9.4, 6.323], [5.981, 6.224, 0.351], [1.985, 4.793, 3.065]], "Si": [[10.421, 10.254, 9.183], [3.517, 10.578, 2.778], [4.212, 3.216, 10.292], [10.463, 6.113, 5.82], [6.629, 1.475, 0.171], [5.7, 6.412, 1.916], [10.505, 0.645, 0.771], [0.623, 8.4, 4.724], [1.902, 5.755, 7.392], [5.556, 2.517, 6.024], [0.595, 8.055, 10.606], [6.533, 11.075, 4.826], [3.529, 4.792, 2.905], [7.525, 6.595, 6.448], [6.109, 4.933, 4.333], [0.867, 8.877, 2.246], [2.957, 3.032, 7.725], [3.22, 7.907, 9.303], [8.199, 0.47, 2.324], [3.05, 9.912, 5.772], [3.785, 2.293, 1.309], [8.102, 10.293, 10.995], [1.238, 0.499, 7.426]]}}, "notes_on_the_results": {"known_limit": "Over the 6 cells of amorphous Si₆₀B₃₀Al₁₀ oxynitride with 17% N, 4 of the 68 B atoms have only two neighbours. The learned potential's fast quench often leaves such atoms, so boron's coordination here, and the properties that depend on it, needn't be a real glass's."}, "run_times": ["melt and quench on the learned potential PET-MAD-S 1.6 (with VASP's single points, to correct its pressure), 6 runs (96 to 101 atoms): 5,562 to 8,901 s each on 4 vCPUs (AMD EPYC, Intel Xeon).", "r²SCAN+rVV10 relaxation in VASP, 6 runs (96 to 101 atoms): 171 to 415 s each on 16 vCPUs (AMD EPYC, Intel Xeon).", "r²SCAN response to a field in VASP, 4 runs (96 to 101 atoms): 456 to 1,747 s each on 16 vCPUs (AMD EPYC, Intel Xeon).", "r²SCAN response to a field in VASP (again, by damped steps, as the Born charges had missed their sum rule), 2 runs (101 atoms): 1,182 to 2,416 s each on 16 vCPUs (AMD EPYC).", "r²SCAN+rVV10 force constants in VASP, 4 runs (96 to 101 atoms): 378 to 687 s each on 16 vCPUs (AMD EPYC).", "r²SCAN+rVV10 elastic constants in VASP, 6 runs (96 to 101 atoms): 683 to 1,317 s each on 16 vCPUs (AMD EPYC, Intel Xeon).", "HSE06 levels in VASP, 4 runs (96 to 101 atoms): 100 to 133 s each on 16 vCPUs (AMD EPYC).", "r²SCAN optical spectrum in VASP, 4 runs (96 to 101 atoms): 382 to 510 s each on 16 vCPUs (AMD EPYC, Intel Xeon)."]}